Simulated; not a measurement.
{"material": "amorphous Ge₄₇S₃₂Se₂₁", "nominal_atomic_percent": {"Ge": 47.0, "S": 32.0, "Se": 21.0}, "how_its_cells_were_made": "A learned potential (a NEP) cooled 6 melts of about 100 atoms (starting temperature 1200 K) at 0.7 K/ps, under 0.3 GPa, and another, PET-MAD, annealed them. VASP, in r²SCAN+rVV10 without spin, then relaxed each glass's atoms and volume at 0 K. The melts were cooled under a load, which was chosen to bring six trial glasses near their measured densities. So fast a quench leaves more disorder than a real glass has, and the composition may really crystallise or unmix.", "cell": "Number 4 of 6. One cell's values scatter about the glass's.", "atoms_in_the_cell": {"Ge": 47, "S": 32, "Se": 21}, "structure": {"method": "A learned potential's quench, last relaxed in r²SCAN+rVV10 by our DFT code.", "cubic_cell_side_angstrom": 13.688, "positions_angstrom": {"Ge": [[8.31, 12.84, 10.83], [7.05, 9.9, 1.55], [0.61, 8.34, 3.48], [4.2, 0.1, 8.02], [12.68, 10.42, 1.13], [6.89, 2.22, 4.11], [7.27, 0.42, 5.63], [10.84, 0.26, 4.51], [1.21, 11.76, 3.42], [4.19, 11.89, 9.76], [8.7, 6.7, 6.15], [10.68, 11.83, 5.92], [5.38, 1.77, 10.64], [12.06, 2.29, 7.56], [4.88, 8.23, 3.82], [7.9, 9.26, 11.56], [9.12, 4.83, 10.21], [11.67, 13.6, 9.71], [4.01, 0.07, 13.1], [0.92, 6.11, 12.65], [7.33, 11.8, 4.65], [11.85, 9.82, 4.98], [5.45, 4.81, 2.98], [9.34, 2.33, 10.86], [5.24, 8.43, 9.46], [11.88, 7.55, 11.01], [7.22, 7.6, 4.34], [2.37, 3.42, 7.54], [2.87, 7.81, 6.89], [12.17, 4.48, 0.62], [1.99, 8.45, 10.34], [1.85, 11.76, 10.91], [9.06, 3.45, 4.64], [11.52, 7.74, 6.33], [13.12, 0.45, 1.16], [0.53, 12.17, 7.71], [5.56, 3.82, 7.53], [9.17, 6.9, 0.29], [12.07, 4.9, 8.37], [13.26, 7.11, 7.97], [8.6, 0.16, 1.06], [1.71, 1.45, 5.93], [6.44, 1.6, 1.8], [13.24, 3.15, 3.68], [10.99, 0.12, 13.44], [5.95, 5.67, 11.69], [2.03, 4.42, 1.31]], "S": [[8.65, 11.04, 6.4], [3.13, 1.73, 9.08], [5.57, 3.63, 1.06], [0.63, 9.88, 11.33], [3.63, 9.27, 5.34], [12.68, 12.34, 2.67], [12.44, 3.73, 5.62], [7.09, 7.38, 10.16], [13.48, 0.34, 6.43], [3.99, 8.62, 11.3], [7.46, 5.77, 3.03], [3.96, 2.17, 12.44], [9.96, 8.35, 12.25], [0.41, 10.2, 5.14], [3.81, 6.33, 3.27], [11.94, 8.88, 2.87], [13.62, 5.12, 2.57], [0.58, 13.24, 9.89], [9.67, 7.88, 7.74], [10.42, 6.44, 4.78], [9.06, 12.92, 3.28], [6.08, 3.96, 10.01], [9.37, 1.42, 5.98], [7.82, 1.15, 12.1], [4.63, 6.88, 7.96], [5.62, 10.47, 8.66], [11.46, 5.2, 10.69], [2.57, 6.49, 0.31], [0.54, 3.91, 13.05], [12.8, 7.24, 13.23], [1.33, 6.33, 10.44], [2.06, 9.34, 8.3]], "Se": [[7.99, 11.6, 0.21], [11.59, 2.3, 2.13], [8.24, 4.97, 12.6], [1.2, 6.29, 6.25], [11.77, 11.46, 8.11], [3.36, 13.33, 5.87], [5.44, 12.36, 11.77], [6.89, 8.1, 13.67], [4.8, 10.04, 2.26], [1.96, 12.58, 13.15], [4.84, 3.29, 4.68], [8.59, 9.18, 3.2], [10.8, 12.15, 11.68], [1.47, 1.76, 3.51], [1.42, 9.9, 1.65], [9.31, 0.65, 9.07], [8.08, 4.45, 6.8], [6.37, 1.21, 7.77], [4.66, 13.65, 1.69], [0.26, 3.3, 8.91], [11.41, 2.06, 12.1]]}}, "density": {"method": "The volume that VASP's r²SCAN+rVV10 gave after the learned potential's quench.", "known_error": "It was about 4% under the measured density in 32 chalcogenide glasses and films.", "g_per_cm3": 3.95}, "thermal_conductivity": {"method": "Calculated by the harmonic theory of Allen and Feldman, in r²SCAN+rVV10 without spin, by our plane-wave PAW DFT code. That relaxed the cell's atoms again at its volume, to 0.003 eV/Å, and found its force constants by perturbation theory, at 300 eV and Γ. They were interpolated to 4×4×4 wavevectors, with the long-ranged forces of the Born charges. A mode's diffusivity sums its couplings to the others by the heat flux, and we gave that sum's delta function a Gaussian's standard deviation of 0.51 meV, which is four spacings of the lower half of the modes. The modes have Bose–Einstein statistics, and the structure is frozen at every temperature. Anharmonicity, the long free paths of sound waves, any electrons' heat and a film's interfaces are left out.", "known_error": "It usually reads low, and it failed its check on changes. For about 35 chalcogenide glasses and films at room temperature, it gave a median of about 0.75 of the measured value, and 0.6 to 1.15 for eight in ten. Most bulk selenides read about 0.7, as did Ge₂Sb₂Te₅, the best-measured film, while one laboratory's films and two Te-rich glasses mostly read high. It followed the changes among bulk Ge–Ga–Se glasses, but among like tellurides it did worse than assuming none. Other temperatures are unchecked, and many such glasses soften or crystallise below 600 K.", "at_300_k_w_per_m_k": 0.217, "along_x_y_and_z_at_300_k_w_per_m_k": [0.204, 0.218, 0.229], "by_temperature_w_per_m_k": {"100 K": 0.186, "150 K": 0.203, "200 K": 0.211, "250 K": 0.215, "300 K": 0.217, "400 K": 0.22, "500 K": 0.221, "600 K": 0.222}}, "dielectric_response": {"method": "Perturbation theory in r²SCAN+rVV10 by our DFT code, on one shifted k-point, with the ions' part from the harmonic modes at Γ. One soft mode can dominate that part in a cell.", "known_error": "These weren't checked against measurements, and defect levels in a quenched cell's gap can inflate them. In 99 chalcogenide cells the electronic constant was a median 6% above that of a method in VASP, and the static one 9%. In this cell, the program warned that the k-points may be too few for this response.", "electronic_dielectric_constant": 9.42, "static_dielectric_constant": 21.7, "mean_born_charges_e": {"Ge": 2.12, "S": -1.94, "Se": -1.79}}, "run_times": ["r²SCAN+rVV10 relaxation, perturbation theory with a field and Allen–Feldman sums in our DFT code (100 atoms): 723 s on 16 vCPUs (AMD EPYC)."]}